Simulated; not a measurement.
{"step": "CH3N(C)CH2* → CH3N(C)CH* + H*", "face": "W(110)", "about": "Part of a network of reactions for the thermal atomic layer deposition of W on itself. The slab was cut from the crystal at rev-vdW-DF2's lattice (a = 3.172 Å), and is 6.7 Å thick, with its lowest 50% of atoms held. In rev-vdW-DF2's tests of this slab with Cl, CO and an adatom, a finer k-mesh than the energies' moved an energy of adsorption by up to 0.04 eV (2.1%), a wider cell (where the site was the same) by 0.010 eV (0.5%), and more held layers by 0.02 eV (0.8%), where the percentages are of those energies' mean size.", "method": "Plane-wave PAW DFT in our DFT code. rev-vdW-DF2 made the structures and vibrations, from starts that learned potentials proposed, and r²SCAN+rVV10, optB88-vdW and RPBE are single points on those structures. optB88-vdW is close kin to rev-vdW-DF2, so their agreement shows little, and RPBE has no dispersion, so it binds large fragments too weakly. A star marks what is adsorbed. Each fragment is alone in its cell on a clean face, where a film that grows is crowded and rough. Energies are electronic, with no zero-point energy unless they say so. The slab is W64, with its lowest 32 atoms held, in a cell of 1.14 nm² by 25 Å, with a dipole correction. Its k-mesh is 3×3 for structures and 3×3 for energies, which are extrapolated from a Gaussian smearing of 0.2 eV. Each energy had a search for lower electronic states. rev-vdW-DF2's also tested for a magnet, and the other methods have spin only where it found one. Wavenumbers are with the slab held still, so by the reduced mass the stretch of a bond to one of its atoms is too low, by up to about half where that atom is much the lighter. Reactants and products are each at their lowest found, and apart, from runs that aren't among those timed here. Atoms count as bonded within 1.22 times the sum of their covalent radii plus 0.1 Å, and hollows of different stacking aren't told apart.", "search": "The learned potential PET-MAD began 18 scans and 40 guesses with the bonds half made, and refined the lowest, which it also tried at 24 other places. Another learned potential climbed from 32 copies of the lowest tops. DFT tried 2 of the lowest paths, and a lower one may exist. Moves between sites and conformers are taken to be faster than the step. One calculator jumped between all these structures, which is the likely cause of any warning on its trajectory's energy.", "known_errors": ["Against 15 barriers of small molecules on Ru, Rh, Ir and NiAl, derived from measurements (three are those of functionals that match molecular beams, one of them RPBE), the mean absolute error was 0.41 eV (46% of the mean size) in rev-vdW-DF2, 0.50 (55%) in r²SCAN+rVV10, 0.35 (39%) in optB88-vdW and 0.16 (18%) in RPBE. On average rev-vdW-DF2 put the 7 from the gas 0.56 eV (77%) too low, the 5 splittings on the surface 0.29 eV (31%) too low and the 3 recombinations 0.28 eV (22%) too high. In rev-vdW-DF2, 29 differences between them of over 0.2 eV (0.87 on average) were 58% off, and 86% had the right sign. So rev-vdW-DF2 missed our pass mark (0.2 eV and 25%, with differences under 50% off and 85% right in sign). RPBE met it. Trends between faces are barely tested. No measured case had a halogen, a precursor or a large ligand, or was on Mo or a silicide.", "A random 162 steps were searched again on PET-MAD alone, about three times as hard and from another seed. In rev-vdW-DF2 its top was over 0.1 eV lower (about 14% of a typical barrier) in 24, and that much higher in 11. Only 10 of the lower ones were converged saddles that lead to the products, and those were at most 0.5 eV lower.", "As a test of the program alone, VASP made r²SCAN+rVV10 single points on the same structures for 1099 steps of smaller fragments without spin. Its barriers differed from our DFT code's by a mean 0.004 eV (0.6% of their mean size), and by at most 0.03."], "outcome": "The top is a saddle that was converged on DFT's forces, with a negative curvature along its mode. DFT relaxations from its two sides gave the structures before and after it. Those could stop at 0.05 eV/Å, so either may be a shelf and no true minimum.", "top_above_the_reactants_eV": {"rev-vdW-DF2": 0.45, "r²SCAN+rVV10": 0.37, "optB88-vdW": 0.58, "RPBE": 0.54, "range": "0.21 eV, 43% of their mean size (0.21 eV without RPBE)"}, "reaction_energy_eV": {"rev-vdW-DF2": -0.45, "r²SCAN+rVV10": -0.63, "optB88-vdW": -0.35, "RPBE": -0.4, "range": "0.28 eV, 61% of their mean size (0.28 eV without RPBE)", "signs": "agree"}, "rates": {"about": "By transition-state theory, at kT/h over the highest in free energy of the top and the two sides, with no tunnelling, diffusion or count of equivalent paths. Where two fragments meet, a constant is per site, and is to be multiplied by both coverages. The adsorbate's atoms vibrate harmonically on a rigid slab, with imaginary modes and those under 50 cm⁻¹ raised to that, which understates the entropy of what is loosely bound.", "°C": [200, 300, 400], "forward": {"rev-vdW-DF2_zero_point_change_to_the_top_eV": -0.15, "rev-vdW-DF2_prefactor_over_the_top_at_300_°C_per_s": "8.6e+12", "log10_rate_constant_per_s": {"rev-vdW-DF2": [9.7, 10.3, 10.8], "r²SCAN+rVV10": [10.6, 11.1, 11.4], "optB88-vdW": [8.3, 9.1, 9.8], "RPBE": [8.8, 9.5, 10.1], "range": [2.3, 2.0, 1.6], "range_without_RPBE": [2.3, 2.0, 1.6]}}, "backward": {"rev-vdW-DF2_zero_point_change_to_the_top_eV": -0.02, "rev-vdW-DF2_prefactor_over_the_top_at_300_°C_per_s": "9.7e+12", "log10_rate_constant_per_s": {"rev-vdW-DF2": [3.5, 5.2, 6.4], "r²SCAN+rVV10": [2.5, 4.4, 5.7], "optB88-vdW": [3.2, 4.9, 6.2], "RPBE": [3.2, 4.9, 6.2], "range": [1.0, 0.8, 0.7], "range_without_RPBE": [1.0, 0.8, 0.7]}}}, "in_rev-vdW-DF2": {"apart": {"CH3N(C)CH2*": "C to 3 W; N to 1 W; C to 1 W", "CH3N(C)CH*": "C to 3 W; N to 1 W; C to 2 W", "H*": "H to 3 W"}, "along_the_path": {"before": {"eV_against_the_top_on_the_structures_mesh": -0.41, "parting_C3–H4_Å": 1.14, "bonded": "C to 3 W; N to 1 W; C to 2 W; H to 1 W"}, "top": {"eV_against_the_top_on_the_structures_mesh": 0.0, "parting_C3–H4_Å": 1.53, "bonded": "C to 3 W; N to 1 W; C to 2 W; H to 1 W"}, "after": {"eV_against_the_top_on_the_structures_mesh": -0.87, "parting_C3–H4_Å": 2.79, "bonded": "C to 3 W; N to 1 W; C to 2 W; H to 3 W"}}, "at_the_top": {"bonds_to_the_slab_Å": {"C1–W(s)": [2.07, 2.08, 2.25], "N2–W(s)": [2.2], "C3–W(s)": [2.19, 2.31], "H4–W(s)": [1.84]}, "own_bonds_Å": {"C1–N2": 1.42, "N2–C3": 1.43, "C3–H5": 1.1, "N2–C6": 1.47, "C6–H7": 1.1, "C6–H8": 1.1, "C6–H9": 1.1}, "bader_charge_e": -1.39, "bader_charges_e": {"C1": -0.54, "N2": -1.11, "C3": -0.12, "H4": -0.12, "H5": 0.06, "C6": 0.32, "H7": 0.03, "H8": 0.05, "H9": 0.04}, "work_function_eV": {"clean": 5.02, "with_it": 4.29}, "d_band_centre_of_the_bonded_atoms_when_clean_eV": 0.0, "largest_move_of_a_slab_atom_Å": 0.12, "wavenumbers_cm-1": "1014i 123 171 193 234 315 374 385 512 594 643 741 816 875 1001 1092 1102 1192 1259 1390 1426 1434 1632 2939 3005 3021 3051", "structure_Å": "C1 0.00 0.00 1.34; N2 0.03 -1.19 2.12; C3 1.10 -2.07 1.79; H4 2.14 -0.95 1.68; H5 1.24 -2.86 2.54; C6 -0.79 -1.36 3.32; H7 -0.26 -0.94 4.19; H8 -1.74 -0.83 3.17; H9 -0.99 -2.43 3.47; W(s) -0.40 -1.79 0.05; W(s) -1.37 0.87 0.06; W(s) 1.44 0.79 0.07; W(s) 2.44 -1.82 0.08"}}, "run_times": ["a search for a fragment's poses with the learned potential PET-MAD (73 atoms): 253 s on 16 vCPUs (AMD EPYC).", "a search for a step's saddles with the learned potential PET-MAD (73 atoms): 612 s on 16 vCPUs (AMD EPYC).", "rev-vdW-DF2 search for a saddle and its ends in our DFT code, with the learned potential PET-MAD choosing the steps (73 atoms): 1,441 s on 16 vCPUs (Intel Xeon).", "rev-vdW-DF2 relaxation of a slab in our DFT code (64 atoms): 78 s on 16 vCPUs (Intel Xeon).", "rev-vdW-DF2 single point on a slab in our DFT code, with a search for lower electronic states, 3 runs (64 to 73 atoms): 122 to 538 s each on 16 vCPUs (AMD EPYC, Intel Xeon).", "r²SCAN+rVV10 single point on a slab in our DFT code, with a search for lower electronic states, 2 runs (64 to 73 atoms): 151 to 478 s each on 16 vCPUs (AMD EPYC, Intel Xeon).", "optB88-vdW single point on a slab in our DFT code, with a search for lower electronic states, 2 runs (64 to 73 atoms): 45 to 76 s each on 16 vCPUs (AMD EPYC).", "RPBE single point on a slab in our DFT code, with a search for lower electronic states, 2 runs (64 to 73 atoms): 29 to 53 s each on 16 vCPUs (AMD EPYC).", "searches for saddles and their ends with a learned potential, and not DFT (73 atoms): 24 s on one shared H100.", "rev-vdW-DF2 force constants of an adsorbate by finite differences in our DFT code, 2 runs (73 atoms): 927 to 1,154 s each on 16 vCPUs (AMD EPYC, Intel Xeon)."]}